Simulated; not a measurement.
{"formula": "ErNi10Si2", "space_group": "P4/nmm", "property": "optical response and colour of a metal", "method": {"name": "r²SCAN", "program": "our DFT code", "known_error": "In our tests on 21 metals, its reflectance near 633 nm missed the measured one by 4 percentage points in the median, but by 19 to 28 in copper, TiN and AuAl₂, and in an earlier test by 38 in VN."}, "notes": ["The spectrum is that of independent particles, without local fields or spin–orbit coupling. The free electrons' damping isn't calculated, but taken as 0.1 eV. The transitions between bands are smeared by 0.1 eV, and their lifetimes, which would smooth peaks and dips, are left out.", "A reflectance is a flat surface's at normal incidence, and the colour is that of its mirror reflection in daylight. They and ε are means over polarisations. The film is free-standing and has that mean ε, and the sunlight is AM1.5G. The sphere is far smaller than the wavelength, and a value for a range is a mean over photon energy.", "These are the figures of the magnetic order that is given, and can change much with that order. The plasma energy and colour can be far off if the moments are false. The 4f electrons of Er are held in the core, so every transition from or to them is missing.", "The lowest plasmon is taken as the first energy at which ε₁ rises through zero with an ε₂ under 2, or under 5 if that zero is sharp. The strongest peak of energy loss can lie far higher. Over 8 eV ε₁ often grazes zero, so the plasmon can be many eV wide, and another zero could have counted. Its energy hasn't been tested against measurement.", "The remaining notes are on the crystal's structure and ground state.", "Er is calculated as trivalent, with its 4f electrons held in the core, so their moment and levels are left out. Its PAW file is pslibrary's, regenerated with an added f projector that was set by agreement with VASP."], "caution": "The crystal's structure or ground state is in some doubt; see the notes after the results.", "structure": {"origin_choice": 2, "cell": {"a": 8.067, "c": 4.627}, "sites": [["Er", "2c", 0.25, 0.25, 0.2207], ["Ni", "4d", 0, 0, 0], ["Ni", "8i", 0.25, 0.0266, 0.7295], ["Ni", "8i", 0.25, 0.6028, 0.2391], ["Si", "4e", 0, 0, 0.5]], "relaxed_in": "r²SCAN", "starting_structure": "a measured one from the Crystallography Open Database"}, "values": {"unscreened_plasma_energy_of_free_electrons_eV": 3.02, "least_unscreened_plasma_energy_over_polarisations_eV": 2.75, "polarisation_of_plasmon_and_onset": "across c", "lowest_plasmon_eV": 15.9, "interband_onset_eV": null, "reflectance_percent": {"450 nm": 59, "550 nm": 61, "633 nm": 61, "650 nm": 61}, "permittivity_at_633_nm": {"ε1": -5.5, "ε2": 23}, "interband_ε2": {"0.5 eV": 88, "0.75 eV": 65, "1 eV": 46, "1.25 eV": 34, "1.5 eV": 28, "2 eV": 23, "3 eV": 12, "5 eV": 5.9}, "plasmonic_quality_−ε1/ε2_at_633_nm": 0.24, "colour_CIELAB": {"L*": 82, "a*": 0, "b*": 1, "C*": 1}, "sunlight_absorbed_by_an_opaque_piece_percent": 36, "daylight_through_a_10_nm_film_percent": 20, "width_of_hyperbolic_range_eV": 0.0, "absorption_of_a_small_sphere_in_water_um2_per_um3": {"400 to 700 nm": 15, "700 to 1350 nm": 4.5}, "mean_interband_ε2_from_800_to_2500_nm": 49}, "ground_state": {"method": "r²SCAN", "program": "our DFT code", "energy_above_hull_meV_per_atom": 8, "magnetic_order_without_4f_moments": "ferromagnetic", "kind_of_order_is_decided_in_this_method": false}, "notes_on_the_results": {"notes": ["The free electrons' plasma energy is 3.02 eV (3.1 across c and 2.8 along c). The plasmon is given for light polarised across c, where the crystal conducts best. That polarisation's ε₁ first rises through zero at 6.26 eV, but with an ε₂ of 4.5 that is too damped to count as a plasmon. With such a loss a zero counts only if its width is under a fifth of its energy, and this one's width is 5.03 eV. The lowest zero that is sharp, or has little loss, is the plasmon at 15.90 eV.", "For light polarised across c, the ε₂ of the transitions between bands is already over 1 at 0.3 eV, the lowest energy that is looked at, so no onset is given. A clear window, in which it stays under 1 just above the plasmon, is looked for only where the plasmon lies under 5 eV.", "At 633 nm, depending on the polarisation, it reflects 60% across c and 63% along c, a contrast of 3 points.", "The absorption of a small sphere of it in water has no strong, clear peak between 0.5 and 5 eV, but rises to 78 μm² per μm³ by 5 eV. The sphere's plasmon needs ε₁ near −3.5 and a small ε₂.", "From 6.27 eV to 6.96 eV, ε₁ is negative for one polarisation and positive for another, and that is the widest of several such stretches. But to count as hyperbolic it has to be larger in size than ε₂ in both, and no such range is 0.05 eV wide. Within that stretch it comes nearest at 6.79 eV, where ε is 0.44 + 4.5i across c and −0.41 + 4.2i along c.", "The remaining notes are on the crystal's structure and ground state.", "The magnetic order is undecided, since the lowest states are too close to rank with confidence. DFT often gives a metal weak moments, outside its 4f shells, that the real one lacks, so this one's may not be real. In the real crystal, ordered 4f spins can induce such weak moments, and set their order."]}, "run_times": {"this_property": ["Our DFT code, r²SCAN single point with independent-particle optics (26 atoms, 300 k-points, 150-point k-mesh for the optics, 411 bands, k·p interpolation between the k-points, spin-polarised): 3.3 min on 16 vCPUs (AMD EPYC)."]}}